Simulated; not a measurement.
{"material": "monolayer TiS₃ on Sb(0001)", "family": "contacts to monolayer semiconductors", "design": {"channel": "TiS3", "contact": "Sb", "face": null}, "system": "monolayer TiS₃ on Sb(0001)", "channel": "TiS₃", "contact": "Sb", "contact_structure": "arsenic type", "contact_face": "(0001)", "method": "One unstrained sheet on a slab of the contact, relaxed in r²SCAN+rVV10 by our DFT code, with 0.1 eV of Gaussian smearing, from a structure that the learned potential PET-MAD had chosen and relaxed. The free sheet's HSE06 band edges, with spin–orbit shifts from r²SCAN in VASP, are placed by the electrostatic potential at the sheet's innermost atoms. The values are the cells' weighted mean.", "check_against_measurements": {"summary": "Against published spectra of 18 monolayers on clean conductors (such as those of Bruix et al.), hole barriers were 0.20 eV off (root mean square, and 0.64 at worst), and the change from one channel to another 0.13 eV off, while three monolayer transistors' electron barriers (Xing et al. and Liu et al.) were 0.16 to 0.63 eV under the calculated ones. The change from one contact to another is much less sure: in those spectra it was 0.23 eV off, no better than predicting no change (0.20), and in devices, mostly of thicker flakes that were calculated as one sheet, it was 0.34 eV off against 0.42, a gain that rests on one laboratory's series, with only 5 of 14 large calculated changes measured at half their size or more. One more measured contact gave no result, as its relaxation didn't settle. A later comparison, with one spectrum each of MoSSe, WSSe, PtTe₂, phosphorene, arsenene and PbI₂ (such as that of Sakano et al.), was worse: their hole barriers were 0.38 eV off (0.73 for phosphorene), and a change of channel 0.41 eV, against 0.73 for predicting none. Beyond those, only the dichalcogenides of Mo and W, PtSe₂, InSe and GaSe were compared. The other properties, the metallic compounds and most of the other contacts weren't.", "properties": {"electron barrier": {"bar": "missed, with an error of 0.23 eV in a change of contact in spectra, against 0.20 for predicting no change, though it met the bar in devices and, over all the spectra, for a change of channel", "least_change_taken_as_resolved": "0.45 eV"}, "hole barrier": {"bar": "missed, with an error of 0.23 eV in a change of contact in spectra, against 0.20 for predicting no change, though it met the bar in devices and, over all the spectra, for a change of channel", "least_change_taken_as_resolved": "0.45 eV"}}, "failed": {"a barrier's change between two contacts, against spectra": "an error in a change of 0.23 eV, against a bar of 0.40 and 0.20 for predicting no change, though it beat that against devices"}}, "limits": "This is an ideal, clean and static contact to an undoped sheet, unlike a metal that is evaporated straight onto one. The free sheet's edges are moved rigidly, which leaves out the contact's screening of the gap and the mixing of their states. Barriers read from transistors can be far lower. Only pure Fe, Co and Ni have spin, and no charge density wave is looked for. The sheet can shift one thin slab's work function by up to about 0.3 eV.", "definitions": "The electron barrier is the sheet's conduction edge less the Fermi level, and the hole barrier the Fermi level less its valence edge. The spacing is between the two facing planes of atoms. The work of separation parts the two without letting either relax.", "free_sheet": {"structure": "ZrSe₃ type", "lattice_A": [3.401, 5.006], "ionisation_energy_eV": 5.817, "electron_affinity_eV": 4.702}, "values": {"electron_barrier_eV": 0.264, "hole_barrier_eV": 0.851, "work_function_of_slab_underside_eV": 4.185, "vacuum_level_change_on_adding_sheet_eV": 0.807, "rigid_work_of_separation_J_per_m2": 0.318, "spacing_between_outer_planes_A": 3.341}, "cells": [{"contact_thickness": "6 planes", "contact_strains": [-0.0052, -0.0326], "area_A2": 187.28, "weight": 0.5, "values": {"electron_barrier_eV": 0.267, "hole_barrier_eV": 0.848, "work_function_of_slab_underside_eV": 4.2, "vacuum_level_change_on_adding_sheet_eV": 0.795, "rigid_work_of_separation_J_per_m2": 0.316, "spacing_between_outer_planes_A": 3.355}, "largest_force_eV_per_A": 0.035, "structure_from_learned_potential": {"cell_A": [[-6.802, 5.006, 0.0], [-10.203, -20.024, 0.0], [0.0, 0.0, 32.583]], "symbols": ["Ti", "Ti", "S", "S", "S", "S", "S", "S", "Ti", "Ti", "S", "S", "S", "S", "S", "S", "Ti", "Ti", "S", "S", "S", "S", "S", "S", "Ti", "Ti", "S", "S", "S", "S", "S", "S", "Ti", "Ti", "S", "S", "S", "S", "S", "S", "Ti", "Ti", "S", "S", "S", "S", "S", "S", "Ti", "Ti", "S", "S", "S", "S", "S", "S", "Ti", "Ti", "S", "S", "S", "S", "S", "S", "Ti", "Ti", "S", "S", "S", "S", "S", "S", "Ti", "Ti", "S", "S", "S", "S", "S", "S", "Ti", "Ti", "S", "S", "S", "S", "S", "S", "Sb", "Sb", "Sb", "Sb", "Sb", "Sb", "Sb", "Sb", "Sb", "Sb", "Sb", "Sb", "Sb", "Sb", "Sb", "Sb", "Sb", "Sb", "Sb", "Sb", "Sb", "Sb", "Sb", "Sb", "Sb", "Sb", "Sb", "Sb", "Sb", "Sb", "Sb", "Sb", "Sb", "Sb", "Sb", "Sb", "Sb", "Sb", "Sb", "Sb", "Sb", "Sb", "Sb", "Sb", "Sb", "Sb", "Sb", "Sb", "Sb", "Sb", "Sb", "Sb", "Sb", "Sb", "Sb", "Sb", "Sb", "Sb", "Sb", "Sb", "Sb", "Sb", "Sb", "Sb", "Sb", "Sb", "Sb", "Sb", "Sb", "Sb", "Sb", "Sb"], "positions_A": [[-24.921, -24.667, 24.015], [-23.202, -22.143, 21.411], [-24.864, -23.177, 19.912], [-23.244, -23.668, 25.546], [-24.884, -21.138, 19.845], [-23.215, -20.66, 25.582], [-24.913, -22.151, 23.151], [-23.195, -24.651, 22.27], [-24.922, -19.646, 24.085], [-23.241, -17.129, 21.411], [-24.924, -18.199, 19.981], [-23.226, -18.627, 25.583], [-24.961, -16.166, 19.842], [-23.198, -15.62, 25.544], [-24.923, -17.126, 23.182], [-23.22, -19.638, 22.321], [-21.519, -24.664, 24.063], [-19.821, -22.14, 21.426], [-21.484, -23.108, 19.834], [-19.835, -23.653, 25.579], [-21.52, -21.074, 19.985], [-19.805, -20.64, 25.576], [-21.517, -22.155, 23.182], [-19.809, -24.648, 22.306], [-21.518, -19.636, 24.084], [-19.855, -17.134, 21.369], [-21.563, -18.14, 19.846], [-19.815, -18.606, 25.567], [-21.578, -16.101, 19.91], [-19.8, -15.619, 25.498], [-21.525, -17.13, 23.151], [-19.827, -19.634, 22.306], [-21.519, -14.615, 24.015], [-19.848, -12.131, 21.276], [-21.581, -13.162, 19.793], [-19.805, -13.586, 25.483], [-21.575, -11.122, 19.784], [-19.816, -10.639, 25.43], [-21.528, -12.12, 23.055], [-19.837, -14.626, 22.222], [-18.118, -19.624, 24.062], [-16.456, -17.132, 21.323], [-18.172, -18.192, 19.879], [-16.404, -18.593, 25.527], [-18.193, -16.154, 19.802], [-16.405, -15.628, 25.456], [-18.128, -17.12, 23.105], [-16.441, -19.632, 22.27], [-18.118, -14.616, 23.973], [-16.431, -12.126, 21.255], [-18.142, -13.159, 19.759], [-16.405, -13.596, 25.447], [-18.164, -11.12, 19.748], [-16.424, -10.659, 25.423], [-18.125, -12.124, 23.02], [-16.435, -14.628, 22.18], [-18.118, -9.629, 23.927], [-16.392, -7.122, 21.278], [-18.075, -8.139, 19.752], [-16.422, -8.627, 25.433], [-18.099, -6.1, 19.76], [-16.434, -5.679, 25.481], [-18.111, -7.135, 23.021], [-16.411, -9.63, 22.158], [-14.718, -14.624, 23.938], [-13.007, -12.134, 21.257], [-14.727, -13.149, 19.742], [-13.012, -13.613, 25.426], [-14.71, -11.11, 19.754], [-13.032, -10.676, 25.444], [-14.717, -12.133, 23.008], [-13.022, -14.632, 22.157], [-14.716, -9.64, 23.938], [-12.982, -7.127, 21.325], [-14.664, -8.132, 19.78], [-13.032, -8.643, 25.46], [-14.66, -6.093, 19.8], [-13.034, -5.678, 25.525], [-14.708, -7.139, 23.056], [-12.997, -9.633, 22.181], [-11.316, -9.648, 23.974], [-9.584, -7.123, 21.371], [-11.243, -8.102, 19.793], [-9.636, -8.652, 25.501], [-11.269, -6.064, 19.891], [-9.622, -5.664, 25.566], [-11.305, -7.145, 23.106], [-9.598, -9.635, 22.222], [-13.011, -13.412, 16.498], [-12.472, -9.239, 16.518], [-9.616, -15.908, 16.494], [-9.084, -11.738, 16.497], [-8.509, -7.562, 16.48], [-7.899, -3.4, 16.466], [-7.298, 0.762, 16.491], [-5.102, -10.056, 16.497], [-4.502, -5.894, 16.468], [-3.898, -1.737, 16.477], [-3.339, 2.439, 16.488], [0.062, -0.058, 16.503], [-11.107, -17.848, 14.94], [-10.574, -13.672, 14.938], [-14.511, -15.343, 14.944], [-13.972, -11.167, 14.953], [-6.623, -12.0, 14.97], [-6.051, -7.82, 14.939], [-5.444, -3.65, 14.924], [-10.031, -9.496, 14.951], [-9.454, -5.318, 14.937], [-8.846, -1.149, 14.934], [-1.448, -1.994, 14.948], [-4.854, 0.508, 14.94], [-15.494, -13.071, 12.555], [-8.125, -13.906, 12.555], [-12.093, -15.574, 12.555], [-11.526, -11.402, 12.555], [-10.959, -7.231, 12.555], [-10.392, -3.059, 12.555], [-3.023, -3.894, 12.555], [-7.558, -9.734, 12.555], [-6.991, -5.562, 12.555], [-6.424, -1.39, 12.555], [-5.857, 2.781, 12.555], [-2.456, 0.278, 12.555], [-3.401, 2.503, 11.011], [-13.037, -13.349, 11.011], [0.0, 0.0, 11.011], [-9.636, -15.852, 11.011], [-9.07, -11.681, 11.011], [-8.503, -7.509, 11.011], [-7.936, -3.337, 11.011], [-12.47, -9.178, 11.011], [-5.102, -10.012, 11.011], [-4.535, -5.84, 11.011], [-3.968, -1.669, 11.011], [-7.369, 0.834, 11.011], [-11.148, -17.799, 8.545], [-10.581, -13.627, 8.545], [-14.549, -15.296, 8.545], [-13.982, -11.124, 8.545], [-6.613, -11.959, 8.545], [-6.046, -7.787, 8.545], [-5.48, -3.615, 8.545], [-10.014, -9.456, 8.545], [-9.447, -5.284, 8.545], [-8.88, -1.112, 8.545], [-1.512, -1.947, 8.545], [-4.913, 0.556, 8.545], [-5.857, 2.781, 7.0], [-15.494, -13.071, 7.0], [-2.456, 0.278, 7.0], [-12.093, -15.574, 7.0], [-11.526, -11.402, 7.0], [-10.959, -7.231, 7.0], [-10.392, -3.059, 7.0], [-8.125, -13.906, 7.0], [-7.558, -9.734, 7.0], [-6.991, -5.562, 7.0], [-6.424, -1.39, 7.0], [-3.023, -3.894, 7.0]]}, "structure_after_dft": {"cell_A": [[-6.802, 5.006, 0.0], [-10.203, -20.024, 0.0], [0.0, 0.0, 32.583]], "symbols": ["Ti", "Ti", "S", "S", "S", "S", "S", "S", "Ti", "Ti", "S", "S", "S", "S", "S", "S", "Ti", "Ti", "S", "S", "S", "S", "S", "S", "Ti", "Ti", "S", "S", "S", "S", "S", "S", "Ti", "Ti", "S", "S", "S", "S", "S", "S", "Ti", "Ti", "S", "S", "S", "S", "S", "S", "Ti", "Ti", "S", "S", "S", "S", "S", "S", "Ti", "Ti", "S", "S", "S", "S", "S", "S", "Ti", "Ti", "S", "S", "S", "S", "S", "S", "Ti", "Ti", "S", "S", "S", "S", "S", "S", "Ti", "Ti", "S", "S", "S", "S", "S", "S", "Sb", "Sb", "Sb", "Sb", "Sb", "Sb", "Sb", "Sb", "Sb", "Sb", "Sb", "Sb", "Sb", "Sb", "Sb", "Sb", "Sb", "Sb", "Sb", "Sb", "Sb", "Sb", "Sb", "Sb", "Sb", "Sb", "Sb", "Sb", "Sb", "Sb", "Sb", "Sb", "Sb", "Sb", "Sb", "Sb", "Sb", "Sb", "Sb", "Sb", "Sb", "Sb", "Sb", "Sb", "Sb", "Sb", "Sb", "Sb", "Sb", "Sb", "Sb", "Sb", "Sb", "Sb", "Sb", "Sb", "Sb", "Sb", "Sb", "Sb", "Sb", "Sb", "Sb", "Sb", "Sb", "Sb", "Sb", "Sb", "Sb", "Sb", "Sb", "Sb"], "positions_A": [[-24.926, -24.664, 24.004], [-23.204, -22.139, 21.403], [-24.882, -23.173, 19.922], [-23.246, -23.657, 25.534], [-24.885, -21.137, 19.827], [-23.211, -20.656, 25.569], [-24.916, -22.141, 23.157], [-23.202, -24.647, 22.256], [-24.922, -19.643, 24.07], [-23.235, -17.144, 21.4], [-24.932, -18.209, 19.986], [-23.225, -18.62, 25.569], [-24.938, -16.178, 19.823], [-23.191, -15.62, 25.531], [-24.919, -17.123, 23.181], [-23.22, -19.641, 22.302], [-21.524, -24.662, 24.05], [-19.818, -22.145, 21.416], [-21.5, -23.108, 19.825], [-19.835, -23.643, 25.563], [-21.509, -21.076, 19.985], [-19.8, -20.64, 25.56], [-21.519, -22.158, 23.182], [-19.812, -24.647, 22.289], [-21.516, -19.635, 24.068], [-19.847, -17.153, 21.368], [-21.554, -18.149, 19.83], [-19.81, -18.604, 25.556], [-21.556, -16.113, 19.915], [-19.795, -15.621, 25.485], [-21.522, -17.14, 23.155], [-19.823, -19.64, 22.287], [-21.512, -14.615, 24.001], [-19.841, -12.145, 21.278], [-21.568, -13.17, 19.796], [-19.794, -13.586, 25.477], [-21.556, -11.132, 19.778], [-19.816, -10.637, 25.42], [-21.521, -12.124, 23.064], [-19.83, -14.634, 22.208], [-18.112, -19.622, 24.047], [-16.446, -17.145, 21.32], [-18.164, -18.208, 19.886], [-16.396, -18.591, 25.518], [-18.178, -16.172, 19.797], [-16.4, -15.626, 25.449], [-18.118, -17.125, 23.112], [-16.434, -19.64, 22.252], [-18.111, -14.615, 23.962], [-16.426, -12.131, 21.254], [-18.139, -13.168, 19.754], [-16.395, -13.592, 25.439], [-18.155, -11.129, 19.748], [-16.428, -10.653, 25.42], [-18.118, -12.128, 23.029], [-16.431, -14.634, 22.165], [-18.118, -9.628, 23.915], [-16.393, -7.114, 21.28], [-18.077, -8.131, 19.754], [-16.419, -8.619, 25.422], [-18.094, -6.09, 19.755], [-16.44, -5.669, 25.48], [-18.115, -7.129, 23.03], [-16.413, -9.628, 22.144], [-14.714, -14.624, 23.926], [-13.005, -12.134, 21.255], [-14.725, -13.15, 19.742], [-13.005, -13.609, 25.42], [-14.705, -11.111, 19.749], [-13.039, -10.67, 25.44], [-14.716, -12.132, 23.016], [-13.019, -14.635, 22.143], [-14.72, -9.638, 23.928], [-12.986, -7.121, 21.326], [-14.676, -8.127, 19.778], [-13.033, -8.635, 25.452], [-14.666, -6.088, 19.798], [-13.036, -5.669, 25.52], [-14.713, -7.133, 23.066], [-13.001, -9.629, 22.168], [-11.322, -9.646, 23.965], [-9.585, -7.112, 21.37], [-11.253, -8.093, 19.8], [-9.638, -8.64, 25.489], [-11.271, -6.056, 19.894], [-9.622, -5.656, 25.558], [-11.313, -7.139, 23.115], [-9.602, -9.629, 22.212], [-12.988, -13.409, 16.479], [-12.453, -9.238, 16.503], [-9.593, -15.905, 16.478], [-9.062, -11.738, 16.47], [-8.488, -7.559, 16.452], [-7.882, -3.395, 16.446], [-7.285, 0.764, 16.474], [-5.083, -10.05, 16.478], [-4.484, -5.891, 16.445], [-3.888, -1.731, 16.451], [-3.321, 2.447, 16.462], [0.081, -0.05, 16.492], [-11.083, -17.848, 14.92], [-10.555, -13.676, 14.917], [-14.494, -15.338, 14.923], [-13.951, -11.167, 14.933], [-6.6, -12.003, 14.946], [-6.031, -7.822, 14.912], [-5.427, -3.651, 14.901], [-10.017, -9.498, 14.929], [-9.439, -5.316, 14.915], [-8.826, -1.148, 14.909], [-1.426, -1.991, 14.932], [-4.84, 0.514, 14.916], [-15.494, -13.071, 12.524], [-8.125, -13.906, 12.524], [-12.093, -15.574, 12.524], [-11.526, -11.402, 12.524], [-10.959, -7.231, 12.524], [-10.392, -3.059, 12.524], [-3.023, -3.894, 12.524], [-7.558, -9.734, 12.524], [-6.991, -5.562, 12.524], [-6.424, -1.39, 12.524], [-5.857, 2.781, 12.524], [-2.456, 0.278, 12.524], [-3.401, 2.503, 10.993], [-13.037, -13.349, 10.993], [0.0, 0.0, 10.993], [-9.636, -15.852, 10.993], [-9.07, -11.681, 10.993], [-8.503, -7.509, 10.993], [-7.936, -3.337, 10.993], [-12.47, -9.178, 10.993], [-5.102, -10.012, 10.993], [-4.535, -5.84, 10.993], [-3.968, -1.669, 10.993], [-7.369, 0.834, 10.993], [-11.148, -17.799, 8.616], [-10.581, -13.627, 8.616], [-14.549, -15.296, 8.616], [-13.982, -11.124, 8.616], [-6.613, -11.959, 8.616], [-6.046, -7.787, 8.616], [-5.48, -3.615, 8.616], [-10.014, -9.456, 8.616], [-9.447, -5.284, 8.616], [-8.88, -1.112, 8.616], [-1.512, -1.947, 8.616], [-4.913, 0.556, 8.616], [-5.857, 2.781, 7.072], [-15.494, -13.071, 7.072], [-2.456, 0.278, 7.072], [-12.093, -15.574, 7.072], [-11.526, -11.402, 7.072], [-10.959, -7.231, 7.072], [-10.392, -3.059, 7.072], [-8.125, -13.906, 7.072], [-7.558, -9.734, 7.072], [-6.991, -5.562, 7.072], [-6.424, -1.39, 7.072], [-3.023, -3.894, 7.072]]}}, {"contact_thickness": "8 planes", "contact_strains": [-0.0052, -0.0326], "area_A2": 187.28, "weight": 0.5, "values": {"electron_barrier_eV": 0.261, "hole_barrier_eV": 0.855, "work_function_of_slab_underside_eV": 4.17, "vacuum_level_change_on_adding_sheet_eV": 0.819, "rigid_work_of_separation_J_per_m2": 0.32, "spacing_between_outer_planes_A": 3.326}, "largest_force_eV_per_A": 0.005, "structure_from_learned_potential": {"cell_A": [[-6.802, 5.006, 0.0], [-10.203, -20.024, 0.0], [0.0, 0.0, 36.581]], "symbols": ["Ti", "Ti", "S", "S", "S", "S", "S", "S", "Ti", "Ti", "S", "S", "S", "S", "S", "S", "Ti", "Ti", "S", "S", "S", "S", "S", "S", "Ti", "Ti", "S", "S", "S", "S", "S", "S", "Ti", "Ti", "S", "S", "S", "S", "S", "S", "Ti", "Ti", "S", "S", "S", "S", "S", "S", "Ti", "Ti", "S", "S", "S", "S", "S", "S", "Ti", "Ti", "S", "S", "S", "S", "S", "S", "Ti", "Ti", "S", "S", "S", "S", "S", "S", "Ti", "Ti", "S", "S", "S", "S", "S", "S", "Ti", "Ti", "S", "S", "S", "S", "S", "S", "Sb", "Sb", "Sb", "Sb", "Sb", "Sb", "Sb", "Sb", "Sb", "Sb", "Sb", "Sb", "Sb", "Sb", "Sb", "Sb", "Sb", "Sb", "Sb", "Sb", "Sb", "Sb", "Sb", "Sb", "Sb", "Sb", "Sb", "Sb", "Sb", "Sb", "Sb", "Sb", "Sb", "Sb", "Sb", "Sb", "Sb", "Sb", "Sb", "Sb", "Sb", "Sb", "Sb", "Sb", "Sb", "Sb", "Sb", "Sb", "Sb", "Sb", "Sb", "Sb", "Sb", "Sb", "Sb", "Sb", "Sb", "Sb", "Sb", "Sb", "Sb", "Sb", "Sb", "Sb", "Sb", "Sb", "Sb", "Sb", "Sb", "Sb", "Sb", "Sb", "Sb", "Sb", "Sb", "Sb", "Sb", "Sb", "Sb", "Sb", "Sb", "Sb", "Sb", "Sb", "Sb", "Sb", "Sb", "Sb", "Sb", "Sb", "Sb", "Sb", "Sb", "Sb", "Sb", "Sb"], "positions_A": [[-27.165, -31.348, 28.061], [-25.507, -28.854, 25.318], [-27.224, -29.915, 23.88], [-25.45, -30.314, 29.525], [-27.243, -27.878, 23.795], [-25.451, -27.348, 29.449], [-27.177, -28.84, 27.102], [-25.49, -31.355, 26.268], [-27.166, -26.337, 27.967], [-25.482, -23.848, 25.244], [-27.198, -24.881, 23.751], [-25.451, -25.316, 29.439], [-27.215, -22.842, 23.736], [-25.472, -22.383, 29.409], [-27.175, -23.844, 27.009], [-25.485, -26.349, 26.172], [-23.764, -31.343, 28.012], [-22.098, -28.857, 25.267], [-23.832, -29.889, 23.786], [-22.049, -30.312, 29.478], [-23.826, -27.85, 23.777], [-22.061, -27.366, 29.418], [-23.775, -28.847, 27.049], [-22.084, -31.352, 26.217], [-23.766, -26.346, 27.929], [-22.056, -23.855, 25.243], [-23.779, -24.869, 23.729], [-22.058, -25.334, 29.416], [-23.761, -22.83, 23.743], [-22.081, -22.402, 29.43], [-23.766, -23.855, 26.994], [-22.072, -26.353, 26.145], [-23.764, -21.364, 27.924], [-22.025, -18.85, 25.312], [-23.71, -19.851, 23.762], [-22.079, -20.37, 29.448], [-23.703, -17.812, 23.791], [-22.082, -17.408, 29.515], [-23.754, -18.864, 27.041], [-22.044, -21.356, 26.167], [-20.364, -26.358, 27.914], [-18.636, -23.851, 25.263], [-20.323, -24.866, 23.739], [-18.667, -25.357, 29.419], [-20.343, -22.827, 23.746], [-18.68, -22.414, 29.468], [-20.356, -23.864, 27.006], [-18.658, -26.358, 26.144], [-20.363, -21.375, 27.962], [-18.626, -18.848, 25.362], [-20.285, -19.822, 23.781], [-18.684, -20.381, 29.492], [-20.309, -17.786, 23.881], [-18.67, -17.394, 29.56], [-20.35, -18.871, 27.095], [-18.643, -21.359, 26.211], [-20.362, -16.368, 28.057], [-18.662, -13.839, 25.424], [-20.321, -14.803, 23.827], [-18.679, -15.36, 29.576], [-20.36, -12.77, 23.985], [-18.647, -12.342, 29.575], [-20.358, -13.857, 27.179], [-18.651, -16.35, 26.301], [-16.962, -21.376, 28.004], [-15.239, -18.85, 25.406], [-16.9, -19.881, 23.901], [-15.286, -20.381, 29.54], [-16.917, -17.842, 23.842], [-15.257, -17.371, 29.578], [-16.952, -18.86, 27.144], [-15.233, -21.359, 26.262], [-16.963, -16.355, 28.081], [-15.283, -13.834, 25.41], [-16.963, -14.906, 23.98], [-15.268, -15.337, 29.581], [-17.0, -12.873, 23.837], [-15.239, -12.325, 29.543], [-16.963, -13.833, 27.181], [-15.259, -16.345, 26.319], [-13.558, -16.344, 28.083], [-11.898, -13.836, 25.367], [-13.606, -14.841, 23.842], [-11.857, -15.313, 29.567], [-13.621, -12.803, 23.912], [-11.84, -12.322, 29.494], [-13.568, -13.835, 27.15], [-11.868, -16.339, 26.305], [-12.968, -13.415, 20.471], [-12.407, -9.24, 20.48], [-9.566, -15.924, 20.484], [-9.007, -11.74, 20.494], [-8.483, -7.563, 20.486], [-7.951, -3.394, 20.492], [-7.378, 0.785, 20.477], [-5.075, -10.075, 20.487], [-4.54, -5.901, 20.514], [-3.969, -1.711, 20.494], [-3.368, 2.452, 20.465], [0.034, -0.062, 20.461], [-11.114, -17.835, 18.924], [-10.519, -13.675, 18.937], [-14.514, -15.33, 18.917], [-13.924, -11.17, 18.929], [-6.575, -12.007, 18.931], [-6.037, -7.828, 18.942], [-5.49, -3.654, 18.961], [-9.972, -9.505, 18.928], [-9.44, -5.326, 18.926], [-8.899, -1.15, 18.946], [-1.521, -1.978, 18.928], [-4.918, 0.526, 18.935], [-15.494, -13.071, 16.557], [-8.125, -13.906, 16.557], [-12.093, -15.574, 16.557], [-11.526, -11.402, 16.557], [-10.959, -7.231, 16.557], [-10.392, -3.059, 16.557], [-3.023, -3.894, 16.557], [-7.558, -9.734, 16.557], [-6.991, -5.562, 16.557], [-6.424, -1.39, 16.557], [-5.857, 2.781, 16.557], [-2.456, 0.278, 16.557], [-3.401, 2.503, 15.014], [-13.037, -13.349, 15.014], [0.0, 0.0, 15.014], [-9.636, -15.852, 15.014], [-9.07, -11.681, 15.014], [-8.503, -7.509, 15.014], [-7.936, -3.337, 15.014], [-12.47, -9.178, 15.014], [-5.102, -10.012, 15.014], [-4.535, -5.84, 15.014], [-3.968, -1.669, 15.014], [-7.369, 0.834, 15.014], [-11.148, -17.799, 12.528], [-10.581, -13.627, 12.528], [-14.549, -15.296, 12.528], [-13.982, -11.124, 12.528], [-6.613, -11.959, 12.528], [-6.046, -7.787, 12.528], [-5.48, -3.615, 12.528], [-10.014, -9.456, 12.528], [-9.447, -5.284, 12.528], [-8.88, -1.112, 12.528], [-1.512, -1.947, 12.528], [-4.913, 0.556, 12.528], [-5.857, 2.781, 10.984], [-15.494, -13.071, 10.984], [-2.456, 0.278, 10.984], [-12.093, -15.574, 10.984], [-11.526, -11.402, 10.984], [-10.959, -7.231, 10.984], [-10.392, -3.059, 10.984], [-8.125, -13.906, 10.984], [-7.558, -9.734, 10.984], [-6.991, -5.562, 10.984], [-6.424, -1.39, 10.984], [-3.023, -3.894, 10.984], [-3.401, 2.503, 8.547], [-13.037, -13.349, 8.547], [0.0, 0.0, 8.547], [-9.636, -15.852, 8.547], [-9.07, -11.681, 8.547], [-8.503, -7.509, 8.547], [-7.936, -3.337, 8.547], [-12.47, -9.178, 8.547], [-5.102, -10.012, 8.547], [-4.535, -5.84, 8.547], [-3.968, -1.669, 8.547], [-7.369, 0.834, 8.547], [-1.512, -1.947, 7.0], [-11.148, -17.799, 7.0], [-4.913, 0.556, 7.0], [-14.549, -15.296, 7.0], [-13.982, -11.124, 7.0], [-6.613, -11.959, 7.0], [-6.046, -7.787, 7.0], [-10.581, -13.627, 7.0], [-10.014, -9.456, 7.0], [-9.447, -5.284, 7.0], [-8.88, -1.112, 7.0], [-5.48, -3.615, 7.0]]}, "structure_after_dft": {"cell_A": [[-6.802, 5.006, 0.0], [-10.203, -20.024, 0.0], [0.0, 0.0, 36.581]], "symbols": ["Ti", "Ti", "S", "S", "S", "S", "S", "S", "Ti", "Ti", "S", "S", "S", "S", "S", "S", "Ti", "Ti", "S", "S", "S", "S", "S", "S", "Ti", "Ti", "S", "S", "S", "S", "S", "S", "Ti", "Ti", "S", "S", "S", "S", "S", "S", "Ti", "Ti", "S", "S", "S", "S", "S", "S", "Ti", "Ti", "S", "S", "S", "S", "S", "S", "Ti", "Ti", "S", "S", "S", "S", "S", "S", "Ti", "Ti", "S", "S", "S", "S", "S", "S", "Ti", "Ti", "S", "S", "S", "S", "S", "S", "Ti", "Ti", "S", "S", "S", "S", "S", "S", "Sb", "Sb", "Sb", "Sb", "Sb", "Sb", "Sb", "Sb", "Sb", "Sb", "Sb", "Sb", "Sb", "Sb", "Sb", "Sb", "Sb", "Sb", "Sb", "Sb", "Sb", "Sb", "Sb", "Sb", "Sb", "Sb", "Sb", "Sb", "Sb", "Sb", "Sb", "Sb", "Sb", "Sb", "Sb", "Sb", "Sb", "Sb", "Sb", "Sb", "Sb", "Sb", "Sb", "Sb", "Sb", "Sb", "Sb", "Sb", "Sb", "Sb", "Sb", "Sb", "Sb", "Sb", "Sb", "Sb", "Sb", "Sb", "Sb", "Sb", "Sb", "Sb", "Sb", "Sb", "Sb", "Sb", "Sb", "Sb", "Sb", "Sb", "Sb", "Sb", "Sb", "Sb", "Sb", "Sb", "Sb", "Sb", "Sb", "Sb", "Sb", "Sb", "Sb", "Sb", "Sb", "Sb", "Sb", "Sb", "Sb", "Sb", "Sb", "Sb", "Sb", "Sb", "Sb", "Sb"], "positions_A": [[-27.16, -31.346, 28.001], [-25.497, -28.861, 25.272], [-27.22, -29.928, 23.844], [-25.444, -30.313, 29.469], [-27.225, -27.891, 23.746], [-25.447, -27.348, 29.398], [-27.168, -28.844, 27.062], [-25.484, -31.36, 26.205], [-27.159, -26.337, 27.912], [-25.475, -23.851, 25.202], [-27.195, -24.889, 23.705], [-25.442, -25.313, 29.387], [-27.201, -22.849, 23.695], [-25.474, -22.376, 29.366], [-27.167, -23.848, 26.975], [-25.48, -26.354, 26.115], [-23.758, -31.343, 27.952], [-22.09, -28.868, 25.227], [-23.822, -29.894, 23.746], [-22.041, -30.313, 29.427], [-23.801, -27.854, 23.73], [-22.061, -27.365, 29.367], [-23.768, -28.85, 27.012], [-22.077, -31.36, 26.16], [-23.761, -26.346, 27.874], [-22.052, -23.856, 25.202], [-23.78, -24.871, 23.689], [-22.051, -25.332, 29.366], [-23.748, -22.832, 23.698], [-22.084, -22.395, 29.386], [-23.763, -23.854, 26.961], [-22.068, -26.356, 26.091], [-23.764, -21.363, 27.873], [-22.028, -18.846, 25.272], [-23.725, -19.849, 23.722], [-22.078, -20.361, 29.397], [-23.704, -17.81, 23.749], [-22.082, -17.396, 29.467], [-23.758, -18.858, 27.01], [-22.046, -21.353, 26.114], [-20.362, -26.357, 27.862], [-18.635, -23.844, 25.225], [-20.326, -24.862, 23.702], [-18.662, -25.348, 29.367], [-20.333, -22.822, 23.698], [-18.683, -22.401, 29.426], [-20.358, -23.858, 26.974], [-18.657, -26.357, 26.091], [-20.366, -21.371, 27.911], [-18.628, -18.837, 25.319], [-20.299, -19.818, 23.748], [-18.683, -20.367, 29.435], [-20.307, -17.781, 23.84], [-18.667, -17.382, 29.508], [-20.357, -18.864, 27.061], [-18.646, -21.354, 26.158], [-20.365, -16.364, 27.999], [-18.66, -13.841, 25.371], [-20.342, -14.802, 23.773], [-18.679, -15.346, 29.513], [-20.347, -12.771, 23.941], [-18.643, -12.34, 29.514], [-20.361, -13.858, 27.133], [-18.654, -16.347, 26.24], [-16.965, -21.372, 27.951], [-15.242, -18.845, 25.354], [-16.922, -19.877, 23.867], [-15.288, -20.367, 29.483], [-16.917, -17.84, 23.781], [-15.252, -17.364, 29.521], [-16.956, -18.848, 27.106], [-15.239, -21.354, 26.203], [-16.962, -16.35, 28.021], [-15.277, -13.843, 25.354], [-16.975, -14.912, 23.941], [-15.268, -15.328, 29.521], [-16.976, -12.88, 23.773], [-15.232, -12.325, 29.484], [-16.961, -13.826, 27.133], [-15.26, -16.345, 26.254], [-13.557, -16.342, 28.022], [-11.892, -13.851, 25.322], [-13.601, -14.847, 23.781], [-11.853, -15.31, 29.508], [-13.597, -12.81, 23.87], [-11.837, -12.324, 29.436], [-13.564, -13.842, 27.107], [-11.865, -16.343, 26.241], [-12.954, -13.413, 20.43], [-12.385, -9.236, 20.442], [-9.548, -15.924, 20.453], [-8.984, -11.732, 20.473], [-8.454, -7.561, 20.456], [-7.927, -3.396, 20.45], [-7.354, 0.784, 20.432], [-5.049, -10.073, 20.457], [-4.517, -5.902, 20.483], [-3.949, -1.707, 20.457], [-3.35, 2.453, 20.425], [0.054, -0.059, 20.425], [-11.092, -17.833, 18.89], [-10.49, -13.67, 18.912], [-14.495, -15.33, 18.88], [-13.905, -11.166, 18.896], [-6.554, -12.002, 18.904], [-6.012, -7.83, 18.91], [-5.464, -3.659, 18.926], [-9.944, -9.505, 18.901], [-9.418, -5.332, 18.894], [-8.882, -1.155, 18.911], [-1.502, -1.978, 18.895], [-4.896, 0.523, 18.892], [-15.494, -13.071, 16.528], [-8.125, -13.906, 16.528], [-12.093, -15.574, 16.528], [-11.526, -11.402, 16.528], [-10.959, -7.231, 16.528], [-10.392, -3.059, 16.528], [-3.023, -3.894, 16.528], [-7.558, -9.734, 16.528], [-6.991, -5.562, 16.528], [-6.424, -1.39, 16.528], [-5.857, 2.781, 16.528], [-2.456, 0.278, 16.528], [-3.401, 2.503, 14.992], [-13.037, -13.349, 14.992], [0.0, 0.0, 14.992], [-9.636, -15.852, 14.992], [-9.07, -11.681, 14.992], [-8.503, -7.509, 14.992], [-7.936, -3.337, 14.992], [-12.47, -9.178, 14.992], [-5.102, -10.012, 14.992], [-4.535, -5.84, 14.992], [-3.968, -1.669, 14.992], [-7.369, 0.834, 14.992], [-11.148, -17.799, 12.615], [-10.581, -13.627, 12.615], [-14.549, -15.296, 12.615], [-13.982, -11.124, 12.615], [-6.613, -11.959, 12.615], [-6.046, -7.787, 12.615], [-5.48, -3.615, 12.615], [-10.014, -9.456, 12.615], [-9.447, -5.284, 12.615], [-8.88, -1.112, 12.615], [-1.512, -1.947, 12.615], [-4.913, 0.556, 12.615], [-5.857, 2.781, 11.08], [-15.494, -13.071, 11.08], [-2.456, 0.278, 11.08], [-12.093, -15.574, 11.08], [-11.526, -11.402, 11.08], [-10.959, -7.231, 11.08], [-10.392, -3.059, 11.08], [-8.125, -13.906, 11.08], [-7.558, -9.734, 11.08], [-6.991, -5.562, 11.08], [-6.424, -1.39, 11.08], [-3.023, -3.894, 11.08], [-3.401, 2.503, 8.7], [-13.037, -13.349, 8.7], [0.0, 0.0, 8.7], [-9.636, -15.852, 8.7], [-9.07, -11.681, 8.7], [-8.503, -7.509, 8.7], [-7.936, -3.337, 8.7], [-12.47, -9.178, 8.7], [-5.102, -10.012, 8.7], [-4.535, -5.84, 8.7], [-3.968, -1.669, 8.7], [-7.369, 0.834, 8.7], [-1.512, -1.947, 7.157], [-11.148, -17.799, 7.157], [-4.913, 0.556, 7.157], [-14.549, -15.296, 7.157], [-13.982, -11.124, 7.157], [-6.613, -11.959, 7.157], [-6.046, -7.787, 7.157], [-10.581, -13.627, 7.157], [-10.014, -9.456, 7.157], [-9.447, -5.284, 7.157], [-8.88, -1.112, 7.157], [-5.48, -3.615, 7.157]]}}], "notes_on_the_results": {"notes": ["in the slab's own method the sheet's conduction edge lies at −0.11 eV from the Fermi level, so with 0.1 eV of smearing electrons enter that band and hold the Fermi level there; the electron barrier uses HSE06's edge with its spin–orbit shift, which lies at +0.37 eV from that one"]}, "run_times": ["starting structure from the learned potential PET-MAD, 2 runs (160 to 184 atoms): 65 to 107 s each on 16 vCPUs (AMD EPYC, Intel Xeon).", "r²SCAN+rVV10 relaxation in our DFT code, 2 runs (160 to 184 atoms): 686 to 1,700 s each on 60 vCPUs (AMD EPYC).", "r²SCAN+rVV10 single point in our DFT code, 2 runs (160 to 184 atoms): 293 to 391 s each on 60 vCPUs (AMD EPYC).", "r²SCAN+rVV10 single points on the whole and its two parts in our DFT code, 2 runs (160 to 184 atoms): 300 to 558 s each on 60 vCPUs (AMD EPYC)."]}